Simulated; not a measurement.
{"formula": "La6IrSe5", "space_group": "C2/m", "property": "magnetic moments under pressure", "method": {"name": "r²SCAN+rVV10, from cells of slightly less and more volume with the shape and atoms relaxed, at 0 K", "program": "dft", "known_error": "In our tests of r²SCAN on three strongly magnetic metals, the net moment's fall with pressure was within 12% of the measured one in two of them, but three times too small in YFe₂, and in 29 crystals whose d ln m/d ln V was 1 or more, another meta-GGA found no magnetic order in half, and typically differed by a factor of two in the rest."}, "notes": ["The values leave out spin–orbit coupling."], "caution": "The crystal's structure or ground state is in some doubt; see the notes after the results.", "values": {"log_moment_slope_with_log_volume": 9.31, "hydrostatic_bulk_modulus_GPa": 65.2}, "structure": {"cell": {"a": 7.49, "b": 12.913, "c": 7.448, "beta": 109.58}, "sites": [["La", "4i", 0.2371, 0, 0.757], ["La", "8j", 0.2377, 0.1585, 0.2388], ["Ir", "2a", 0, 0, 0], ["Se", "2d", 0, 0.5, 0.5], ["Se", "4g", 0, 0.3341, 0], ["Se", "4h", 0, 0.1743, 0.5]], "relaxed_in": "r²SCAN+rVV10", "starting_structure": "a calculated one from the Alexandria database"}, "ground_state": {"method": "r²SCAN+rVV10", "program": "dft", "energy_above_hull_meV_per_atom": 0, "magnetic_order": "ferromagnetic", "kind_of_order_is_decided_in_this_method": false}, "notes_on_the_results": {"notes": ["With 2% less and more volume (steps of 0.02 in ln V), and the shape and atoms relaxed, in the same magnetic order, the pressure changes by +1.36 and −1.25 GPa, which is a bulk modulus of 65.2 GPa. Each 1% of volume changes a by 0.32%, b by 0.34% and c by 0.34%, and the angles too.", "The integral of the spin density's size, which is 0.10 μB per atom, changes by −22.81% when squeezed and by +14.44% when stretched, so d ln m/d ln V is 9.31. The net moment changes by −0.200 and +0.112 μB per formula unit.", "The remaining notes are on the crystal's structure and ground state.", "The magnetic order is undecided, since the lowest states are too close to rank with confidence. DFT often gives a metal weak moments that the real one lacks, so this one's may not be real."]}, "run_times": {"this_property": ["r²SCAN+rVV10 relaxation in a fixed cell, 7 runs (12 atoms, 288 k-points, spin-polarised): from 53 s (3 steps) to 4.4 min (4 steps) on 16 vCPUs, summing to 17 min."]}}